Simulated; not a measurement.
{"title": "Ligand's removal by a hydrogen atom, on α-cristobalite SiO₂(101) with 4.9 single silanols per nm²: first SiPh(OMe)₃ binds at O–H and loses OMe as MeOH; and in this step an H atom takes the grafted group's OMe, as MeOH", "sort": "ligand's removal by a hydrogen atom", "process": "Steps of this sort occur in a plasma's half-cycle of atomic layer deposition. These molecules and this surface are one of many combinations that were calculated for comparison, and need not be a working process.", "equation": "O–SiPh(OMe)₂* + H → O–SiPh(OMe)* + MeOH", "notation": "A star marks what is bound to the surface. The atoms before a grafted atom count the surface's hydrogens that its ligands have taken, and it may be bonded to more. Ph is phenyl and OMe is methoxo.", "surface": "α-cristobalite SiO₂(101) with 4.9 single silanols per nm², carrying the product of O–H* + SiPh(OMe)₃ → O–SiPh(OMe)₂* + MeOH. Its Si atom is bonded to one O of the face's own", "molecules": ["SiPh(OMe)₃, trimethoxy(phenyl)silane", "H, hydrogen atom", "MeOH, methanol"], "series": [{"series": "on α-cristobalite SiO₂(101) with 4.9 single silanols per nm²: first a precursor of Si binds at O–H and loses OMe as MeOH; and in this step an H atom takes the grafted group's OMe, as MeOH", "what_changes": "the rest of the precursor", "here": "SiPh(OMe)₃"}], "method": {"slab": "The slab was cut from the bulk crystal, with two sheets of tetrahedra. Its lowest layers are held at the bulk's places, and their cut bonds are capped with H. Its top was annealed with the learned potential PET-MAD-S 1.6, and r²SCAN+rVV10 then chose among several forms. The cell has r²SCAN+rVV10's own lattice constants. For this record DFT relaxed all but the 40 held atoms of the slab's 133 (Si₃₃C₈H₂₆O₆₆), in a periodic cell of 12.86 by 12.86 Å at 99° (1.63 nm²) that is 27.5 Å high.", "dft": "Plane-wave PAW DFT in our DFT code, with a cutoff of 540 eV (around which the plane waves fade out), the Γ point alone, Gaussian smearing of 0.01 eV and a dipole correction. Each gas is one molecule in a box, at the same cutoff. Structures were converged on r²SCAN+rVV10's own forces, to 0.03 eV/Å unless a doubt says otherwise, by our optimiser, in which a learned potential only chooses the next point. Each energy is then a single point with a search for lower electronic states, magnetic ones included. The values in HSE06-D3(BJ), rev-vdW-DF2, RPBE and ωB97M-V are such single points on r²SCAN+rVV10's structures, and not those methods' own minima or saddles. RPBE has no dispersion term, so can put a state that dispersion binds, as it does a large adsorbed molecule, far too high.", "search": "Paths were searched with the potential PET-MAD (PET-MAD-S 1.6, learned from r²SCAN without spin), with D3(BJ) added. From 2 choices of reacting atoms it relaxed 160 poses with the bonds half made, tried to climb from 32 of them to saddles, and drove the bonds from 52 other starts, and found 0 paths. A path, or another reaction altogether, may exist.", "zero_point_terms": "They are harmonic, from the vibrations of 10 atoms at and around the reacting bonds, with all the others held. Each is for r²SCAN+rVV10's own states, and needn't suit a method whose value is between others.", "warnings": "The optimiser's points go through the program's interface for dynamics, which can warn of a trajectory's energy whenever the search jumps to an unrelated structure. A real change of electronic state at a given structure shows against its single point, and is then listed as a doubt."}, "known_errors": ["This sort of step hasn't been checked against measurements. Where 17 of our saddles' energies from the gas were set against experiments, mostly for small molecules on silicon and metals, r²SCAN+rVV10 was off by 0.38 eV on average (70% of their mean size), and too low in 16. On the same structures the error was 0.30 eV (55%) in rev-vdW-DF2, 0.28 eV (51%) in RPBE.", "In 97 random steps of this kind, searched with one potential, a second search with twice the tries found a path more than 0.1 eV lower, or one with no barrier, in 16, where barriers averaged 0.9 eV. Three slower ones hadn't ended, and neither search can find a mechanism that wasn't among its routes.", "On our structures, mostly of non-metals, VASP's single points repeated 133 of r²SCAN+rVV10's barriers to 0.008 eV on average (1% of their mean size), and 159 reaction energies to 0.012 eV (1%). A finer k-mesh moved such values by under 0.01 eV on average (under 1%), and by 0.17 eV at most.", "Energies are electronic ones, extrapolated to no smearing, with no zero-point, thermal or entropy terms and no spin–orbit coupling. They hold for this slab and coverage, and the slab's size wasn't varied for this case."], "reacting_bonds": {"where_the_product's_search_began": "at the ligand's O", "bonds_to_form": ["H134–O125"], "bonds_to_break": ["Si112–O125"]}, "outcome": "No path for this step was found, so the barrier is unknown. One search ended thus: “The search with the potential found no path.” The product is the lowest that a separate search with the potential found, relaxed by DFT.", "values": [{"quantity": "barrier", "definition": "No path was found.", "eV": null}, {"quantity": "reaction energy", "definition": "The energy of the products apart less that of the reactants apart. It's negative where the step releases energy.", "eV": {"r²SCAN+rVV10": 0.98, "HSE06-D3(BJ)": 1.0, "rev-vdW-DF2": 0.8, "RPBE": 0.61, "ωB97M-V": 1.18}, "agreement": "The slab's 4 methods with dispersion agree on the sign, and span 0.38 eV, or 39% of r²SCAN+rVV10's value. RPBE, without dispersion, has the same sign as r²SCAN+rVV10.", "zero_point_term_to_add_eV": {"r²SCAN+rVV10": 0.2}}], "states": {"about": "All of these are r²SCAN+rVV10's, unless a key names another method. An atom's number is its place in the cell, and a bonded neighbour is any atom within about 1.3 times the sum of the covalent radii, which at a saddle can be a mere contact. Stiff vibrations are the harmonic ones above 1300 cm⁻¹, of the atoms around the reacting bonds alone. Atoms' moments are Hirshfeld's. A slab's gap and edges are those of the whole thin slab at its k-points, surface states and underside included, so they aren't the material's own. Where a molecule has no bound empty level, its LUMO is a state of its box. The dipole is the whole cell's, and is positive where its positive end is on top.", "in_order": [{"state": "the surface before the step", "is": "a minimum", "lengths_Å": {"Si112–O125": 1.64}, "stiff_vibrations_per_cm": [1482, 1489, 1495, 3027, 3098, 3147], "bonded_neighbours_Å": {"Si112": "O98 1.61, O130 1.64, O125 1.64, C118 1.84", "O125": "C124 1.44, Si112 1.64"}, "bader_charges_e": {"Si112": 3.24, "O125": -1.42}, "gap_eV": {"r²SCAN+rVV10": 5.09, "HSE06-D3(BJ)": 5.83}, "band_edges_from_the_vacuum_eV": {"r²SCAN+rVV10": {"highest_filled": -6.55, "lowest_empty": -1.46}, "HSE06-D3(BJ)": {"highest_filled": -6.97, "lowest_empty": -1.13}}, "dipole_e_Å": 0.51}, {"state": "the arriving gas", "is": "an atom of H", "bonded_neighbours_Å": {"H134": "none"}, "bader_charges_e": {"H134": 0.0}, "moments_muB": {"molecule": 1.0, "H134": 1.0}}, {"state": "the surface after the step", "is": "a minimum", "bonded_neighbours_Å": {"Si112": "O98 1.64, O130 1.65, C118 1.86"}, "bader_charges_e": {"Si112": 2.45}, "moments_muB": {"cell": 1.0, "Si112": 0.52}, "gap_eV": {"r²SCAN+rVV10": 1.95, "HSE06-D3(BJ)": 2.55}, "band_edges_from_the_vacuum_eV": {"r²SCAN+rVV10": {"highest_filled": -4.32, "lowest_empty": -2.37}, "HSE06-D3(BJ)": {"highest_filled": -4.72, "lowest_empty": -2.17}}, "dipole_e_Å": 0.36}, {"state": "the leaving gas", "is": "a molecule of CH₄O", "lengths_Å": {"H134–O125": 0.96}, "stiff_vibrations_per_cm": [1376, 1474, 1495, 1508, 2990, 3036, 3114, 3831], "bonded_neighbours_Å": {"O125": "H134 0.96, C124 1.42", "H134": "O125 0.96"}, "bader_charges_e": {"O125": -1.11, "H134": 0.56}, "homo_lumo_gap_eV": {"r²SCAN+rVV10": 6.43, "HSE06-D3(BJ)": 7.07}}]}, "structures": {"about": "Positions in Å of the reacting groups and the atoms that hold them, with the vacuum along +z. The slab is periodic in its plane, so two bonded atoms may be printed a cell apart. The minima and saddles are r²SCAN+rVV10's.", "the surface before the step": "O98 1.17 11.25 13.79; Si112 1.65 11.32 15.33; C118 0.22 10.90 16.41; C124 2.83 8.96 15.88; O125 2.95 10.37 15.61; H126 2.14 8.80 16.71; H127 2.47 8.43 15.00; H128 3.82 8.59 16.13; O130 2.21 12.85 15.51", "the surface after the step": "O98 1.04 11.07 13.85; Si112 2.39 11.23 14.78; C118 2.67 9.74 15.84; O130 2.18 12.68 15.55"}, "run_times": ["search for the lowest product with the learned potential PET-MAD and D3(BJ), 2 runs (134 to 139 atoms): 668 to 753 s each on 16 vCPUs (AMD EPYC).", "first guesses at the step's saddles with the learned potential PET-MAD and D3(BJ) (139 atoms): 324 s on 16 vCPUs (Intel Xeon).", "relaxations with a learned potential, and not DFT (133 atoms): 56 s on one shared H100.", "checks of the proposed structures with the learned potential PET-MAD and D3(BJ) (139 atoms): 46 s on 8 vCPUs (Intel Xeon).", "r²SCAN+rVV10 relaxation in our DFT code, with the learned potential PET-MAD choosing the steps, 10 runs (112 to 133 atoms): 40 to 702 s each on 16 vCPUs (AMD EPYC, Intel Xeon).", "r²SCAN+rVV10 single point in our DFT code, with a search for lower electronic states, 10 runs (112 to 133 atoms): 43 to 239 s each on 16 vCPUs (AMD EPYC, AMD EPYC 9755).", "r²SCAN+rVV10 relaxation of a molecule in our DFT code, with the learned potential PET-MAD choosing the steps (27 atoms): 42 s on 16 vCPUs (AMD EPYC).", "r²SCAN+rVV10 single point of a molecule in our DFT code, with a search for lower electronic states (27 atoms): 62 s on 16 vCPUs (AMD EPYC).", "search for the step's paths with the learned potential PET-MAD and D3(BJ) (134 atoms): 10,009 s on 16 vCPUs (AMD EPYC).", "r²SCAN+rVV10 relaxation of a molecule in our DFT code, with the learned potential PET-MAD choosing the steps, 3 runs (1 to 6 atoms): 16 to 104 s each on 8 vCPUs (AMD EPYC, Intel Xeon).", "r²SCAN+rVV10 single point of a molecule in our DFT code, with a search for lower electronic states, 3 runs (1 to 6 atoms): 18 to 33 s each on 8 vCPUs (AMD EPYC).", "rev-vdW-DF2 single point of a molecule in our DFT code, with a search for lower electronic states, 2 runs (1 to 6 atoms): 13 to 17 s each on 8 vCPUs (AMD EPYC).", "RPBE single point of a molecule in our DFT code, with a search for lower electronic states, 2 runs (1 to 6 atoms): 7 to 10 s each on 8 vCPUs (AMD EPYC).", "HSE06-D3(BJ) single point of a molecule in our DFT code, with a search for lower electronic states, 2 runs (1 to 6 atoms): 9 to 14 s each on 8 vCPUs (AMD EPYC).", "ωB97M-V single point of a molecule in our DFT code, with a search for lower electronic states, 2 runs (1 to 6 atoms): 31 to 165 s each on 8 vCPUs (AMD EPYC, Intel Xeon).", "rev-vdW-DF2 single point in our DFT code, with a search for lower electronic states, 2 runs (128 to 133 atoms): 63 to 228 s each on 16 vCPUs (AMD EPYC, Intel Xeon).", "RPBE single point in our DFT code, with a search for lower electronic states, 2 runs (128 to 133 atoms): 48 to 104 s each on 16 vCPUs (AMD EPYC, Intel Xeon).", "HSE06-D3(BJ) single point in our DFT code, with a search for lower electronic states (133 atoms): 13 s on one H200.", "ωB97M-V single point in our DFT code, with a search for lower electronic states (133 atoms): 30 s on one H200.", "HSE06-D3(BJ) single point in our DFT code, with a search for lower electronic states (128 atoms): 211 s on 16 vCPUs (AMD EPYC).", "ωB97M-V single point in our DFT code, with a search for lower electronic states (128 atoms): 999 s on 16 vCPUs (Intel Xeon).", "r²SCAN+rVV10 force constants by finite differences in our DFT code, 2 runs (128 to 133 atoms): 485 to 786 s each on 16 vCPUs (AMD EPYC, Intel Xeon 6975P-C).", "r²SCAN+rVV10 force constants by finite differences in our DFT code, 2 runs (1 to 6 atoms): 34 to 66 s each on 8 vCPUs (AMD EPYC).", "r²SCAN+rVV10 search for saddles and their ends in our DFT code, with the learned potential PET-MAD choosing the steps (134 atoms): 27,508 s on 16 vCPUs (Intel Xeon)."]}